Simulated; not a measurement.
{"conductor": "Al3Hf (D022)", "space_group": "I4/mmm (139)", "shape": "a free-standing wire along [100]", "atoms_in_the_bare_cut's_repeat": "Al3Hf", "nominal_diameter_nm_at_r²SCAN's_lattice": 0.47, "series": ["The wires of Al3Hf (D022) along [100]"], "about": "The ballistic conductance counts the channels that are open along the current, with the atoms at rest. It's the most that this perfect periodic structure could pass, with ideal contacts, and isn't a resistivity: a real line conducts far less once it's longer than a mean free path, and roughness can scatter its surface's states most.", "method": "Plane-wave PAW DFT in VASP, in r²SCAN, PBEsol, RPBE and PBEsol+SOC, at 450 eV, with the datasets Al and Hf_pv, about 11 Å of vacuum and no dipole correction. The structure is r²SCAN's, and in PBEsol and RPBE it's scaled evenly to that method's own bulk volume, without being relaxed again. PBEsol+SOC adds spin–orbit coupling to PBEsol's converged potential from a run with no spin, without further self-consistency. The self-consistent run, which gives the work function, has a Gaussian smearing of 0.06 eV, and k-points that span 150 Å or more. In its fixed potential we took the bands and their slopes at 80 k-points in r²SCAN, on a mesh that is 10 times as fine near the Fermi level. Our own script then continued each level linearly across its cell of that mesh, found the chemical potential at 300 K, and averaged the number of open channels over the electrons' energies. The bulk's values are calculated likewise, along the same direction. The nominal diameter and cross-section are those of a cylinder that holds the conductor's atoms at the bulk's mean volume for an atom. The excess energy is at 0 K, over as much of the bulk crystal as its atoms make. 1 fΩ m² is 10⁻¹⁵ Ω m², and one quantum is 77.5 µS.", "structure_found_by": "Of the round cuts of about this diameter through the crystal, we took the one that breaks the fewest bonds for its girth and keeps near the formula, by a count of bonds and not by DFT. It keeps r²SCAN's bulk lattice along its axis, in the shortest repeat. PBEsol relaxed all its atoms, both as cut and from a shaken start with no symmetry. The shaken one ended no lower, to within 4 meV, so r²SCAN then relaxed the other. Longer repeats and other packings weren't searched, so it needn't be the lowest form, and a real wire might reconstruct or break up. r²SCAN's relaxation has 0.1 eV of smearing, and k-points that span 80 Å or more. With those it also tried a start with parallel moments. The cell is 0.078 eV lower with moments, so it was relaxed again with them, and the other methods start from those. Each method's final run also started from larger moments, whose state is taken, with no further relaxation, if it's over 3 meV lower. r²SCAN was also searched again with its final run's settings, from parallel and mixed moments, and the lowest settled state is taken if it's over 3 meV lower, in that method alone and with no further relaxation. Another magnetic order may be lower still.", "tests": "Our sums gave free electrons' exact conductance within 1% in one, two and three dimensions, but they can miscount at a node or a small gap, usually upwards, unless the mesh there is very fine. Several metals' bulk conductances are within about 1% of those that a second code, our DFT code, gave by another method, and CoSi's and CuAl2's within 3%. A finer mesh moved most tested bulks' by at most about 1%. In six wires, of Cu, Ru, Mo, NiAl, CoSi and NbAs, a cutoff of 600 eV, 5 Å more vacuum or denser k-points in the self-consistent run moved r²SCAN's conductance by at most 1.3%, its excess energy by 0.2% and its work function by 0.09 eV (2%). Two other settings matter more. ", "lab_check": "The conductance hasn't been checked against measurements. The work functions missed our check, on 24 clean faces of ten elements, in films of 1.5 nm or more, against Derry, Kern and Worth's recommended values (as arXiv:1902.07811 quotes them). On average r²SCAN's were 0.28 eV (5.9%) off, PBEsol's 0.20 eV (4.2%) and RPBE's 0.41 eV (8.7%), mostly too low, where our mark was 5%. Their changes between faces were 38 to 43% off, against a mark of 35%, though about 89% had the right sign.", "doubts": ["Some of these results are doubtful; see the notes after them."], "results": {"r²SCAN": {"ballistic_conductance_along": {"[100]": {"in_quanta_of_2e2_over_h": 1.02, "per_area_of_the_cross_section_per_fOhm_m2": 0.455, "the_bulk's_per_fOhm_m2": 0.521, "over_the_bulk's": 0.874, "quanta_with_the_chemical_potential_shifted_by_eV": {"-0.2": 2.54, "-0.1": 1.17, "+0.1": 1.14, "+0.2": 1.47}, "percent_in_the_up_spin": 49, "conductivity_over_the_bulk's_if_all_states_had_one_lifetime": 0.628}}, "density_of_states_at_the_chemical_potential_per_eV_and_atom_of_the_conductor": 0.335, "the_bulk's_density_of_states": 0.289, "work_function_eV": 3.87, "excess_energy_eV_per_atom": 1.91, "excess_energy_per_nominal_surface_J_m2": 2.12, "moments_in_the_atoms'_spheres_muB": {"least": 0.01, "most": 0.24, "sum": 0.4}}, "PBEsol": {"lengths_scaled_by": 0.999, "ballistic_conductance_along": {"[100]": {"in_quanta_of_2e2_over_h": 3.38, "per_area_of_the_cross_section_per_fOhm_m2": 1.51, "the_bulk's_per_fOhm_m2": 0.521, "over_the_bulk's": 2.9, "quanta_with_the_chemical_potential_shifted_by_eV": {"-0.2": 3.99, "-0.1": 3.8, "+0.1": 2.59, "+0.2": 2.15}, "percent_in_the_up_spin": 47, "conductivity_over_the_bulk's_if_all_states_had_one_lifetime": 1.96}}, "density_of_states_at_the_chemical_potential_per_eV_and_atom_of_the_conductor": 1.45, "the_bulk's_density_of_states": 0.31, "work_function_eV": 3.92, "excess_energy_eV_per_atom": 1.932, "excess_energy_per_nominal_surface_J_m2": 2.14, "moments_in_the_atoms'_spheres_muB": {"least": 0.01, "most": 0.05, "sum": 0.08}}, "RPBE": {"lengths_scaled_by": 1.0134, "ballistic_conductance_along": {"[100]": {"in_quanta_of_2e2_over_h": 1.86, "per_area_of_the_cross_section_per_fOhm_m2": 0.811, "the_bulk's_per_fOhm_m2": 0.51, "over_the_bulk's": 1.59, "quanta_with_the_chemical_potential_shifted_by_eV": {"-0.2": 2.73, "-0.1": 3.08, "+0.1": 1.82, "+0.2": 1.73}, "percent_in_the_up_spin": 32, "conductivity_over_the_bulk's_if_all_states_had_one_lifetime": 1.05}}, "density_of_states_at_the_chemical_potential_per_eV_and_atom_of_the_conductor": 0.735, "the_bulk's_density_of_states": 0.316, "work_function_eV": 3.82, "excess_energy_eV_per_atom": 1.666, "excess_energy_per_nominal_surface_J_m2": 1.8, "moments_in_the_atoms'_spheres_muB": {"least": 0.01, "most": 0.25, "sum": 0.38}}, "PBEsol+SOC": {"lengths_scaled_by": 0.999, "ballistic_conductance_along": {"[100]": {"in_quanta_of_2e2_over_h": 3.49, "per_area_of_the_cross_section_per_fOhm_m2": 1.56, "the_bulk's_per_fOhm_m2": 0.514, "over_the_bulk's": 3.04, "quanta_with_the_chemical_potential_shifted_by_eV": {"-0.2": 3.9, "-0.1": 3.74, "+0.1": 2.19, "+0.2": 2.25}, "conductivity_over_the_bulk's_if_all_states_had_one_lifetime": 2.04}}, "density_of_states_at_the_chemical_potential_per_eV_and_atom_of_the_conductor": 1.66, "the_bulk's_density_of_states": 0.309}}, "agreement_on_the_conductance_per_area": {"[100]": {"range_across_methods_as_percent_of_their_mean": 102, "it_is": "above the bulk's in some methods, and below it in others"}}, "inside_the_wire": {"about": "In r²SCAN. The shares of the conductance along [100] weigh each state by its projections on the atoms' spheres, which favour d orbitals.", "a_bond_joins_atoms_of_the_ideal_cut_within_A": 3.33, "percent_of_the_bulk's_bonds_lost": 58, "mean_change_in_a_bond's_length_percent": -5.0, "widest_distance_across_between_nuclei_A": 2.7, "percent_of_atoms_that_lost_a_bond": 100, "percent_of_the_conductance_on_those": 100}, "structure_in_r²SCAN": {"repeat_A": [[3.919, 0.0, 0.0]], "currents'_directions": {"[100]": [1.0, 0.0, 0.0]}, "atoms_A": [["Hf", 0.0, 2.565, 5.129], ["Al", 1.959, 2.518, 7.021], ["Al", 1.959, 4.457, 5.079], ["Al", 0.0, 4.46, 7.02]], "their_moments_muB": [0.23, 0.01, 0.01, 0.14]}, "notes_on_the_results": {"doubts": ["It has moments in r²SCAN, unlike the bulk in these runs. r²SCAN tends to overestimate a metal's moments, so they may be too large or spurious.", "The methods differ by over half on the largest moment, which is part of their spread.", "PBEsol's state has some spin, which PBEsol+SOC leaves out, so their difference needn't have the size, or even the sign, of spin–orbit coupling's own effect.", "In RPBE the conductance changes by over half within 0.1 eV of the chemical potential, so a small error in the levels would move it much."]}, "run_times": ["r²SCAN relaxation of a bulk crystal, in VASP, 2 runs (4 atoms): 52 to 136 s each on 16 vCPUs (AMD EPYC).", "r²SCAN bands of a bulk crystal, in VASP (4 atoms): 878 s on 32 vCPUs (AMD EPYC).", "PBEsol relaxation of a bulk crystal, in VASP, 2 runs (4 atoms): 27 to 42 s each on 16 vCPUs (AMD EPYC, Intel Xeon).", "PBEsol bands of a bulk crystal, in VASP (4 atoms): 510 s on 32 vCPUs (AMD EPYC).", "RPBE relaxation of a bulk crystal, in VASP, 2 runs (4 atoms): 23 to 39 s each on 16 vCPUs (AMD EPYC, Intel Xeon).", "RPBE bands of a bulk crystal, in VASP (4 atoms): 536 s on 32 vCPUs (AMD EPYC).", "PBEsol bands with spin–orbit coupling of a bulk crystal, in VASP (4 atoms): 1,892 s on 32 vCPUs (AMD EPYC).", "PBEsol relaxation of a wire, in VASP, 2 runs (4 atoms): 34 to 41 s each on 16 vCPUs (AMD EPYC).", "r²SCAN relaxation of a wire, in VASP, 2 runs (4 atoms): 81 to 198 s each on 16 vCPUs (AMD EPYC).", "r²SCAN single point of a wire, in VASP, 3 runs (4 atoms): 123 to 208 s each on 16 vCPUs (AMD EPYC, Intel Xeon).", "r²SCAN bands of a wire, in VASP (4 atoms): 432 s on 16 vCPUs (AMD EPYC).", "r²SCAN single point of a bulk crystal, in VASP (4 atoms): 540 s on 16 vCPUs (AMD EPYC).", "PBEsol bands of a wire, in VASP (4 atoms): 213 s on 16 vCPUs (AMD EPYC).", "PBEsol single point of a wire, in VASP (4 atoms): 78 s on 16 vCPUs (AMD EPYC).", "PBEsol single point of a bulk crystal, in VASP (4 atoms): 186 s on 16 vCPUs (Intel Xeon).", "RPBE bands of a wire, in VASP (4 atoms): 199 s on 16 vCPUs (AMD EPYC).", "RPBE single point of a wire, in VASP (4 atoms): 76 s on 16 vCPUs (AMD EPYC).", "RPBE single point of a bulk crystal, in VASP (4 atoms): 210 s on 16 vCPUs (Intel Xeon).", "PBEsol bands with spin–orbit coupling of a wire, in VASP (4 atoms): 255 s on 16 vCPUs (Intel Xeon)."]}